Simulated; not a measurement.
{"material": "amorphous Al₀.₆Si₀.₄O₀.₃₈N₀.₈₈ on GaSb", "family": "amorphous insulators on silicon, germanium and other cubic channels", "design": {"channel": "GaSb", "host": "Al", "guest": "Si", "share": 0.4, "nitrogen": 0.7}, "what": "one periodic stack of amorphous Al₀.₆Si₀.₄O₀.₃₈N₀.₈₈ and GaSb(001), with two interfaces", "formula": "Al54Ga48N86O36Sb40Si36", "method": "A stack is periodic, with two abrupt interfaces on GaSb(001), and has no native oxide, interlayer, hydrogen or fixed charge. Both of the channel's faces end in Ga. The insulator has just enough extra anions to take the electrons of the faces' cut bonds. The insulator was melted and quenched between the faces by the learned potential PET-MAD, with every mass set to 25 u, under restraints that keep the channel whole, its back bonds free of anions, the anions apart and the film unpolarised. Then r²SCAN relaxed it for up to about eight steps at one k-point, with the channel's inner planes held, and lined up the two sides by the potentials at their atoms. The insulator's edges are medians over 6 cells of the glass alone, which PET-MAD quenched and r²SCAN relaxed. They are from PBE0 with 1/ε∞ of exact exchange, in one snapshot of PET-MAD's zero-point and 300 K vibrations. The channel's edges are HSE06's at r²SCAN's lattice, with the valence edge raised as spin–orbit coupling raises r²SCAN's. The code is our DFT code, but for the channel's lattice and spin–orbit shift and the glass's ε∞, which are VASP's.", "check_against_measurements": {"summary": "This method failed its check, against internal photoemission from one group on 12 channels and photoemission from seven groups on silicon. Between channels, a change in the insulator's conduction edge over the channel's valence edge was 0.68 eV off (root mean square), where 0.5 was allowed and predicting no change gives 0.70. A change of insulator was 0.69 eV off for electrons, against 0.64, and 0.87 for holes, against 0.92. Without silica, both were about twice as far off as predicting no change. Against internal photoemission, the conduction edges of insulators other than silica lay 0.5 eV too low on silicon, on average, and 0.5 eV too high on germanium. Barriers for holes were 0.7 eV too high on average, and Al₂O₃'s and HfO₂'s on silicon 0.9 to 2.3 eV too high. Nine of the alloy channels weren't compared, SiGe among them. The channel's gap, which the barrier for electrons subtracts, is unchecked, as are the density, the permittivity and the bonds.", "properties": {}}, "caveats": ["The potential feels no long-range field, and it sets where the ions near the interface end up, and so the interface's dipole. Melting eight pairs again in r²SCAN moved their mean barriers by up to 0.7 eV, and the standard errors leave that out.", "A stack has a gap if r²SCAN gives it over 0.3 eV at its one k-point. The others are averaged in, and the mean is unsound if they are the majority.", "By our own rule, a cell is partly crystallised if its cations' strongest Bragg peak is over half a perfect crystal's. Glassy ones have 0.15 to 0.4 of it, and some lie between.", "The hybrid's gaps of these glasses can miss those of real films by about 2 eV either way. Silica's is 9.9 eV against a measured 8.9 (Afanas'ev and Stesmans, 2000)."], "this_stack": {"electron_barrier_ev": 2.044, "hole_barrier_ev": 2.408, "r2scan_gap_at_one_k_point_ev": 0.069}, "mean_of_all_stacks": {"electron_barrier_ev": 2.067, "hole_barrier_ev": 2.385, "percent_with_a_gap": 70.0}, "partly_crystallised": false, "strongest_bragg_peak_of_the_cations": 0.176, "mean_atom_of_the_channel_faces": {"bonds_to_insulator_anions": 1.938, "bonds_to_insulator_cations": 0.438, "bonds_along_the_face": 0.0, "share_with_under_four_bonds": 0.125}, "largest_force_left_ev_angstrom": 0.088, "quench_ps": 13.8, "structure_from_learned_potential": {"lattice_angstrom": [[12.272, 0.0, 0.0], [0.0, 12.272, 0.0], [0.0, 0.0, 33.969]], "sites_fractional": [["Ga", 0.0003, 0.0429, 0.4521], ["Ga", 0.2313, 0.2486, 0.4573], ["Ga", 0.9743, 0.5042, 0.4518], ["Ga", 0.3011, 0.7971, 0.4531], ["Ga", 0.5062, 0.0243, 0.4506], ["Ga", 0.7566, 0.3246, 0.447], ["Ga", 0.4878, 0.5581, 0.4676], ["Ga", 0.7152, 0.7084, 0.4535], ["Sb", 0.1238, 0.3881, 0.4099], ["Sb", 0.3775, 0.1469, 0.4075], ["Sb", 0.1277, 0.8905, 0.4126], ["Sb", 0.3781, 0.6393, 0.4081], ["Sb", 0.6075, 0.412, 0.404], ["Sb", 0.8609, 0.1475, 0.4077], ["Sb", 0.6329, 0.8826, 0.4104], ["Sb", 0.8714, 0.6368, 0.4048], ["Ga", 0.0034, 0.2548, 0.363], ["Ga", 0.2541, 0.0075, 0.3638], ["Ga", 0.009, 0.7613, 0.3634], ["Ga", 0.2522, 0.503, 0.363], ["Ga", 0.5095, 0.262, 0.3616], ["Ga", 0.755, 0.0036, 0.3627], ["Ga", 0.5091, 0.7593, 0.3627], ["Ga", 0.7528, 0.504, 0.3597], ["Sb", 0.125, 0.125, 0.3161], ["Sb", 0.375, 0.375, 0.3161], ["Sb", 0.125, 0.625, 0.3161], ["Sb", 0.375, 0.875, 0.3161], ["Sb", 0.625, 0.125, 0.3161], ["Sb", 0.875, 0.375, 0.3161], ["Sb", 0.625, 0.625, 0.3161], ["Sb", 0.875, 0.875, 0.3161], ["Ga", 0.0, 0.0, 0.271], ["Ga", 0.25, 0.25, 0.271], ["Ga", 0.0, 0.5, 0.271], ["Ga", 0.25, 0.75, 0.271], ["Ga", 0.5, 0.0, 0.271], ["Ga", 0.75, 0.25, 0.271], ["Ga", 0.5, 0.5, 0.271], ["Ga", 0.75, 0.75, 0.271], ["Sb", 0.125, 0.375, 0.2258], ["Sb", 0.375, 0.125, 0.2258], ["Sb", 0.125, 0.875, 0.2258], ["Sb", 0.375, 0.625, 0.2258], ["Sb", 0.625, 0.375, 0.2258], ["Sb", 0.875, 0.125, 0.2258], ["Sb", 0.625, 0.875, 0.2258], ["Sb", 0.875, 0.625, 0.2258], ["Ga", 0.0, 0.25, 0.1806], ["Ga", 0.25, 0.0, 0.1806], ["Ga", 0.0, 0.75, 0.1806], ["Ga", 0.25, 0.5, 0.1806], ["Ga", 0.5, 0.25, 0.1806], ["Ga", 0.75, 0.0, 0.1806], ["Ga", 0.5, 0.75, 0.1806], ["Ga", 0.75, 0.5, 0.1806], ["Sb", 0.125, 0.125, 0.1355], ["Sb", 0.375, 0.375, 0.1355], ["Sb", 0.125, 0.625, 0.1355], ["Sb", 0.375, 0.875, 0.1355], ["Sb", 0.625, 0.125, 0.1355], ["Sb", 0.875, 0.375, 0.1355], ["Sb", 0.625, 0.625, 0.1355], ["Sb", 0.875, 0.875, 0.1355], ["Ga", 0.0112, 0.9894, 0.0897], ["Ga", 0.2531, 0.2479, 0.0856], ["Ga", 0.9951, 0.5047, 0.0874], ["Ga", 0.2639, 0.7352, 0.0939], ["Ga", 0.4917, 0.0113, 0.0928], ["Ga", 0.7468, 0.2579, 0.0886], ["Ga", 0.5067, 0.4897, 0.0887], ["Ga", 0.7578, 0.7442, 0.0918], ["Sb", 0.1102, 0.3694, 0.0414], ["Sb", 0.3991, 0.1345, 0.0399], ["Sb", 0.1526, 0.8583, 0.0485], ["Sb", 0.3737, 0.6139, 0.0445], ["Sb", 0.6224, 0.3744, 0.0382], ["Sb", 0.8856, 0.1285, 0.0499], ["Sb", 0.6187, 0.8749, 0.0571], ["Sb", 0.8848, 0.6435, 0.0421], ["Ga", 0.9555, 0.264, 0.9899], ["Ga", 0.3146, 0.9561, 0.0081], ["Ga", 0.0513, 0.7543, 0.9902], ["Ga", 0.2217, 0.5088, 0.9977], ["Ga", 0.5404, 0.2176, 0.9764], ["Ga", 0.7493, 0.997, 0.0166], ["Ga", 0.5087, 0.7494, 0.0086], ["Ga", 0.7188, 0.5477, 0.0001], ["Si", 0.7469, 0.1725, 0.581], ["N", 0.7795, 0.8119, 0.8601], ["N", 0.9385, 0.4055, 0.8386], ["N", 0.6059, 0.9308, 0.6664], ["N", 0.6443, 0.6616, 0.898], ["Al", 0.0227, 0.1882, 0.9102], ["N", 0.5449, 0.274, 0.548], ["Al", 0.9322, 0.8599, 0.736], ["O", 0.4351, 0.6902, 0.5664], ["Si", 0.8716, 0.7422, 0.8882], ["N", 0.7934, 0.8937, 0.6294], ["N", 0.3672, 0.1015, 0.7526], ["Si", 0.0091, 0.0653, 0.7982], ["N", 0.8827, 0.5993, 0.8873], ["N", 0.9574, 0.0266, 0.9148], ["N", 0.2343, 0.9917, 0.6303], ["Al", 0.8288, 0.9065, 0.8209], ["Al", 0.0785, 0.6069, 0.5384], ["Al", 0.8344, 0.2345, 0.7795], ["Al", 0.3263, 0.7178, 0.875], ["O", 0.4253, 0.8655, 0.9818], ["Al", 0.5646, 0.4084, 0.5273], ["N", 0.8762, 0.391, 0.4689], ["Si", 0.3055, 0.6962, 0.5519], ["Al", 0.368, 0.9212, 0.5166], ["Al", 0.8539, 0.0946, 0.8824], ["Si", 0.4551, 0.0943, 0.8733], ["Si", 0.472, 0.9275, 0.6635], ["N", 0.7665, 0.1616, 0.7384], ["O", 0.7522, 0.4042, 0.8838], ["O", 0.8001, 0.6975, 0.5039], ["N", 0.7866, 0.9, 0.5458], ["Si", 0.5867, 0.5864, 0.6734], ["N", 0.5424, 0.3017, 0.7275], ["Si", 0.4115, 0.6091, 0.7425], ["Al", 0.467, 0.8638, 0.9306], ["N", 0.7363, 0.1339, 0.532], ["N", 0.1411, 0.13, 0.7151], ["N", 0.6566, 0.1946, 0.6721], ["O", 0.1145, 0.8423, 0.8319], ["Al", 0.1137, 0.0771, 0.5155], ["Al", 0.8896, 0.346, 0.6234], ["N", 0.6222, 0.8624, 0.9213], ["Al", 0.3231, 0.3768, 0.634], ["N", 0.2775, 0.517, 0.6432], ["N", 0.5209, 0.2406, 0.8764], ["N", 0.7105, 0.9625, 0.7966], ["N", 0.9141, 0.3626, 0.7587], ["O", 0.3945, 0.9225, 0.4663], ["N", 0.4313, 0.3034, 0.9483], ["O", 0.9378, 0.676, 0.6557], ["Al", 0.7912, 0.3418, 0.9372], ["O", 0.5674, 0.4513, 0.7906], ["N", 0.7677, 0.2373, 0.8288], ["Si", 0.4515, 0.748, 0.8168], ["N", 0.2306, 0.786, 0.584], ["N", 0.619, 0.0994, 0.5936], ["Si", 0.9011, 0.9893, 0.6267], ["N", 0.5807, 0.0616, 0.735], ["N", 0.8868, 0.247, 0.8988], ["Al", 0.4884, 0.2056, 0.5889], ["N", 0.5145, 0.538, 0.7149], ["N", 0.336, 0.1612, 0.5858], ["N", 0.6463, 0.4586, 0.6544], ["O", 0.2275, 0.9986, 0.9645], ["Al", 0.9099, 0.6025, 0.945], ["N", 0.7206, 0.4524, 0.7315], ["N", 0.4292, 0.7249, 0.9156], ["N", 0.2545, 0.5132, 0.9449], ["N", 0.5006, 0.4775, 0.9086], ["Si", 0.7664, 0.8186, 0.5882], ["N", 0.9764, 0.7183, 0.7343], ["Al", 0.608, 0.0687, 0.6463], ["N", 0.0527, 0.6007, 0.5941], ["Si", 0.9903, 0.631, 0.6978], ["Si", 0.6725, 0.0104, 0.9346], ["Al", 0.1697, 0.8434, 0.5337], ["N", 0.2294, 0.9825, 0.5319], ["Al", 0.7841, 0.4615, 0.6792], ["Si", 0.8398, 0.325, 0.8589], ["N", 0.8471, 0.4945, 0.6219], ["O", 0.9794, 0.1975, 0.795], ["N", 0.4391, 0.4711, 0.509], ["Al", 0.359, 0.421, 0.9258], ["O", 0.9039, 0.8262, 0.789], ["N", 0.4195, 0.9946, 0.9059], ["O", 0.5076, 0.6158, 0.6369], ["O", 0.261, 0.299, 0.5145], ["Al", 0.4674, 0.5429, 0.806], ["Al", 0.0787, 0.0174, 0.9533], ["Al", 0.649, 0.1647, 0.8546], ["N", 0.4862, 0.6778, 0.7772], ["Si", 0.5878, 0.4408, 0.7436], ["O", 0.3796, 0.3126, 0.7999], ["O", 0.1111, 0.589, 0.6904], ["N", 0.6509, 0.299, 0.9454], ["Al", 0.722, 0.004, 0.7452], ["Si", 0.6863, 0.7437, 0.9447], ["N", 0.2578, 0.3775, 0.5829], ["N", 0.4048, 0.9124, 0.7068], ["N", 0.0171, 0.908, 0.615], ["Si", 0.9198, 0.6102, 0.6133], ["Si", 0.5411, 0.3393, 0.9184], ["Al", 0.5514, 0.617, 0.5893], ["O", 0.011, 0.2773, 0.6161], ["Al", 0.1111, 0.9069, 0.6566], ["Si", 0.2982, 0.8225, 0.7126], ["Si", 0.2857, 0.8531, 0.6242], ["O", 0.4521, 0.0687, 0.6527], ["N", 0.0188, 0.5036, 0.5074], ["N", 0.2964, 0.7798, 0.5109], ["N", 0.5578, 0.0849, 0.4975], ["O", 0.5821, 0.0709, 0.9628], ["Al", 0.0211, 0.3447, 0.7982], ["O", 0.335, 0.1501, 0.8569], ["O", 0.5639, 0.8277, 0.8389], ["N", 0.6415, 0.7457, 0.5783], ["Al", 0.4037, 0.2465, 0.7513], ["Al", 0.3933, 0.2867, 0.8502], ["N", 0.3468, 0.5142, 0.7739], ["N", 0.9508, 0.283, 0.5401], ["Si", 0.5027, 0.6151, 0.8972], ["N", 0.154, 0.0503, 0.8027], ["Al", 0.1629, 0.3782, 0.8625], ["Si", 0.9949, 0.2061, 0.5766], ["N", 0.6333, 0.682, 0.984], ["Al", 0.2786, 0.002, 0.9172], ["N", 0.0426, 0.7631, 0.5335], ["N", 0.1283, 0.1608, 0.5635], ["N", 0.2235, 0.803, 0.6673], ["N", 0.7953, 0.5016, 0.9521], ["O", 0.9608, 0.0181, 0.756], ["N", 0.7603, 0.2983, 0.5998], ["Al", 0.8572, 0.0329, 0.5351], ["O", 0.4935, 0.9205, 0.5459], ["O", 0.2626, 0.2487, 0.6612], ["N", 0.448, 0.6291, 0.8501], ["N", 0.0256, 0.6367, 0.8288], ["N", 0.3249, 0.6878, 0.7168], ["N", 0.2778, 0.318, 0.7355], ["Al", 0.811, 0.1854, 0.6834], ["Si", 0.6511, 0.7942, 0.8751], ["Al", 0.5741, 0.326, 0.666], ["Al", 0.3093, 0.4419, 0.5321], ["Al", 0.8891, 0.7822, 0.5301], ["Si", 0.6294, 0.1855, 0.723], ["N", 0.0562, 0.6232, 0.9584], ["N", 0.9148, 0.5124, 0.7086], ["N", 0.8859, 0.0973, 0.5868], ["O", 0.065, 0.1685, 0.9596], ["Si", 0.5818, 0.9544, 0.8114], ["N", 0.0159, 0.8957, 0.9758], ["O", 0.3047, 0.373, 0.8776], ["Si", 0.6194, 0.203, 0.5132], ["N", 0.4231, 0.8554, 0.6249], ["O", 0.1201, 0.2338, 0.8729], ["Si", 0.8382, 0.488, 0.7531], ["Si", 0.9597, 0.3757, 0.7092], ["Si", 0.4578, 0.002, 0.7428], ["N", 0.9041, 0.0757, 0.6682], ["Si", 0.1884, 0.2583, 0.7044], ["Al", 0.2246, 0.0589, 0.7522], ["Al", 0.2398, 0.6276, 0.677], ["Al", 0.7187, 0.8363, 0.6744], ["O", 0.4622, 0.3055, 0.6321], ["Al", 0.0294, 0.7716, 0.5907], ["N", 0.772, 0.9678, 0.9653], ["Si", 0.9824, 0.5288, 0.858], ["Al", 0.7114, 0.4423, 0.6017], ["O", 0.4867, 0.9184, 0.7801], ["Si", 0.0863, 0.7326, 0.8582], ["N", 0.6078, 0.6382, 0.4833], ["Al", 0.9436, 0.6851, 0.7854], ["N", 0.872, 0.7191, 0.5833], ["N", 0.1595, 0.0162, 0.8891], ["N", 0.9927, 0.8028, 0.8873], ["Si", 0.2429, 0.2528, 0.5616], ["O", 0.6742, 0.6896, 0.6785], ["O", 0.1326, 0.1393, 0.4699], ["O", 0.8449, 0.5791, 0.7859], ["N", 0.3355, 0.8117, 0.8308], ["Al", 0.01, 0.0598, 0.7063], ["N", 0.637, 0.5166, 0.561], ["Al", 0.6818, 0.6453, 0.5299], ["N", 0.9334, 0.0157, 0.8372], ["N", 0.8652, 0.3245, 0.6775], ["N", 0.9813, 0.0137, 0.5064], ["O", 0.2362, 0.8956, 0.7512], ["Si", 0.2755, 0.3963, 0.7775], ["N", 0.0852, 0.4848, 0.8899], ["N", 0.7113, 0.0722, 0.8925], ["O", 0.0379, 0.919, 0.7003], ["N", 0.5426, 0.0633, 0.8371], ["Al", 0.5062, 0.8182, 0.5821], ["Al", 0.0308, 0.9448, 0.8738], ["Al", 0.1921, 0.1171, 0.8513], ["Al", 0.7462, 0.5397, 0.9004], ["Al", 0.2267, 0.8848, 0.8051], ["Al", 0.3193, 0.1204, 0.6413], ["O", 0.6545, 0.3178, 0.4905], ["Si", 0.1491, 0.5787, 0.9207], ["N", 0.1881, 0.6845, 0.8888], ["O", 0.7916, 0.8952, 0.7179], ["O", 0.0831, 0.3406, 0.7007], ["Al", 0.6203, 0.0124, 0.5415], ["N", 0.1635, 0.3789, 0.8072], ["Al", 0.1905, 0.5203, 0.5995], ["N", 0.2349, 0.5761, 0.5473], ["Al", 0.895, 0.9064, 0.9462], ["Al", 0.2263, 0.0493, 0.58], ["N", 0.8282, 0.7503, 0.9385], ["Si", 0.9468, 0.3851, 0.511]]}, "structure_after_r2scan": {"lattice_angstrom": [[12.272, 0.0, 0.0], [0.0, 12.272, 0.0], [0.0, 0.0, 33.969]], "sites_fractional": [["Ga", 0.9902, 0.0306, 0.4496], ["Ga", 0.2212, 0.2309, 0.4568], ["Ga", 0.9645, 0.4887, 0.4503], ["Ga", 0.2856, 0.7822, 0.4508], ["Ga", 0.4894, 0.0075, 0.449], ["Ga", 0.7462, 0.3067, 0.4454], ["Ga", 0.4741, 0.5435, 0.4663], ["Ga", 0.7055, 0.6911, 0.4527], ["Sb", 0.1196, 0.3783, 0.4101], ["Sb", 0.37, 0.1396, 0.4067], ["Sb", 0.1202, 0.8836, 0.4106], ["Sb", 0.3707, 0.6306, 0.4064], ["Sb", 0.6015, 0.4045, 0.4034], ["Sb", 0.8537, 0.1396, 0.4062], ["Sb", 0.6278, 0.8734, 0.4116], ["Sb", 0.8667, 0.6294, 0.4048], ["Ga", 0.9989, 0.2499, 0.3629], ["Ga", 0.2494, 0.0021, 0.3632], ["Ga", 0.0036, 0.7551, 0.3627], ["Ga", 0.2465, 0.4964, 0.3627], ["Ga", 0.5034, 0.2557, 0.3613], ["Ga", 0.7473, 0.9957, 0.3625], ["Ga", 0.5053, 0.754, 0.3629], ["Ga", 0.7482, 0.4987, 0.3598], ["Sb", 0.125, 0.125, 0.3161], ["Sb", 0.375, 0.375, 0.3161], ["Sb", 0.125, 0.625, 0.3161], ["Sb", 0.375, 0.875, 0.3161], ["Sb", 0.625, 0.125, 0.3161], ["Sb", 0.875, 0.375, 0.3161], ["Sb", 0.625, 0.625, 0.3161], ["Sb", 0.875, 0.875, 0.3161], ["Ga", 0.0, 0.0, 0.271], ["Ga", 0.25, 0.25, 0.271], ["Ga", 0.0, 0.5, 0.271], ["Ga", 0.25, 0.75, 0.271], ["Ga", 0.5, 0.0, 0.271], ["Ga", 0.75, 0.25, 0.271], ["Ga", 0.5, 0.5, 0.271], ["Ga", 0.75, 0.75, 0.271], ["Sb", 0.125, 0.375, 0.2258], ["Sb", 0.375, 0.125, 0.2258], ["Sb", 0.125, 0.875, 0.2258], ["Sb", 0.375, 0.625, 0.2258], ["Sb", 0.625, 0.375, 0.2258], ["Sb", 0.875, 0.125, 0.2258], ["Sb", 0.625, 0.875, 0.2258], ["Sb", 0.875, 0.625, 0.2258], ["Ga", 0.0, 0.25, 0.1806], ["Ga", 0.25, 0.0, 0.1806], ["Ga", 0.0, 0.75, 0.1806], ["Ga", 0.25, 0.5, 0.1806], ["Ga", 0.5, 0.25, 0.1806], ["Ga", 0.75, 0.0, 0.1806], ["Ga", 0.5, 0.75, 0.1806], ["Ga", 0.75, 0.5, 0.1806], ["Sb", 0.125, 0.125, 0.1355], ["Sb", 0.375, 0.375, 0.1355], ["Sb", 0.125, 0.625, 0.1355], ["Sb", 0.375, 0.875, 0.1355], ["Sb", 0.625, 0.125, 0.1355], ["Sb", 0.875, 0.375, 0.1355], ["Sb", 0.625, 0.625, 0.1355], ["Sb", 0.875, 0.875, 0.1355], ["Ga", 0.013, 0.9871, 0.0897], ["Ga", 0.2534, 0.2479, 0.0845], ["Ga", 0.9976, 0.4982, 0.0877], ["Ga", 0.2686, 0.7306, 0.0938], ["Ga", 0.4949, 0.0072, 0.092], ["Ga", 0.7476, 0.255, 0.0889], ["Ga", 0.5024, 0.4923, 0.0885], ["Ga", 0.7578, 0.7444, 0.0911], ["Sb", 0.1011, 0.3589, 0.0397], ["Sb", 0.3957, 0.1239, 0.0374], ["Sb", 0.1501, 0.8502, 0.0479], ["Sb", 0.36, 0.6025, 0.0415], ["Sb", 0.6164, 0.37, 0.0397], ["Sb", 0.8811, 0.1214, 0.0483], ["Sb", 0.6138, 0.8665, 0.0545], ["Sb", 0.8796, 0.6302, 0.0414], ["Ga", 0.9488, 0.2531, 0.9893], ["Ga", 0.3079, 0.9445, 0.0044], ["Ga", 0.0376, 0.7355, 0.9942], ["Ga", 0.1827, 0.5078, 0.9918], ["Ga", 0.5242, 0.1904, 0.9728], ["Ga", 0.7455, 0.9868, 0.0142], ["Ga", 0.5008, 0.7354, 0.0082], ["Ga", 0.7097, 0.5345, 0.9995], ["Si", 0.7325, 0.1471, 0.5785], ["N", 0.7706, 0.7861, 0.8583], ["N", 0.9242, 0.3809, 0.8369], ["N", 0.5938, 0.9069, 0.662], ["N", 0.6357, 0.6389, 0.897], ["Al", 0.0116, 0.1673, 0.9101], ["N", 0.5307, 0.2557, 0.5464], ["Al", 0.9185, 0.8337, 0.7341], ["O", 0.4251, 0.6681, 0.5635], ["Si", 0.8651, 0.7192, 0.8863], ["N", 0.7817, 0.8673, 0.6264], ["N", 0.3549, 0.0753, 0.7491], ["Si", 0.9974, 0.0397, 0.796], ["N", 0.875, 0.5762, 0.887], ["N", 0.9569, 0.0067, 0.9139], ["N", 0.2213, 0.9664, 0.628], ["Al", 0.8182, 0.8813, 0.8194], ["Al", 0.0692, 0.5824, 0.5371], ["Al", 0.8207, 0.2095, 0.7781], ["Al", 0.3173, 0.6962, 0.8727], ["O", 0.4155, 0.8499, 0.9796], ["Al", 0.5505, 0.3889, 0.525], ["N", 0.8643, 0.3768, 0.4664], ["Si", 0.295, 0.6733, 0.5495], ["Al", 0.3526, 0.8993, 0.5145], ["Al", 0.8474, 0.0704, 0.8811], ["Si", 0.4432, 0.0703, 0.8713], ["Si", 0.4601, 0.9014, 0.6613], ["N", 0.7538, 0.1373, 0.7362], ["O", 0.7429, 0.3821, 0.8839], ["O", 0.7915, 0.6662, 0.5017], ["N", 0.7891, 0.8669, 0.543], ["Si", 0.5733, 0.5608, 0.6711], ["N", 0.529, 0.2766, 0.725], ["Si", 0.3987, 0.5837, 0.7406], ["Al", 0.4579, 0.8429, 0.9287], ["N", 0.7163, 0.1059, 0.5295], ["N", 0.1287, 0.1023, 0.711], ["N", 0.6433, 0.1709, 0.6699], ["O", 0.1033, 0.802, 0.8214], ["Al", 0.1019, 0.0545, 0.5131], ["Al", 0.8753, 0.3193, 0.6215], ["N", 0.6143, 0.8407, 0.9189], ["Al", 0.3083, 0.3527, 0.633], ["N", 0.2658, 0.4934, 0.6414], ["N", 0.5112, 0.2168, 0.8741], ["N", 0.7003, 0.9384, 0.7946], ["N", 0.9003, 0.3371, 0.7568], ["O", 0.3793, 0.9052, 0.4641], ["N", 0.4186, 0.2784, 0.9449], ["O", 0.9245, 0.6478, 0.6536], ["Al", 0.7794, 0.3206, 0.9378], ["O", 0.5555, 0.4274, 0.7884], ["N", 0.7537, 0.216, 0.827], ["Si", 0.4427, 0.7237, 0.8148], ["N", 0.2212, 0.7617, 0.5815], ["N", 0.6009, 0.0797, 0.5917], ["Si", 0.8882, 0.9629, 0.6242], ["N", 0.5693, 0.0354, 0.7319], ["N", 0.8759, 0.2222, 0.8971], ["Al", 0.4726, 0.1875, 0.5874], ["N", 0.5012, 0.5126, 0.7125], ["N", 0.3216, 0.138, 0.5839], ["N", 0.6328, 0.433, 0.6518], ["O", 0.2126, 0.9819, 0.9605], ["Al", 0.9033, 0.5812, 0.9452], ["N", 0.7067, 0.4271, 0.7287], ["N", 0.4198, 0.7038, 0.9134], ["N", 0.2439, 0.4921, 0.9419], ["N", 0.4897, 0.4546, 0.907], ["Si", 0.7578, 0.7918, 0.5853], ["N", 0.962, 0.6924, 0.7318], ["Al", 0.5912, 0.0467, 0.6444], ["N", 0.0415, 0.5745, 0.5923], ["Si", 0.9768, 0.6047, 0.6959], ["Si", 0.6634, 0.9872, 0.9317], ["Al", 0.1576, 0.8187, 0.5328], ["N", 0.215, 0.9587, 0.5301], ["Al", 0.7708, 0.4356, 0.6768], ["Si", 0.8266, 0.3008, 0.858], ["N", 0.8339, 0.4671, 0.6196], ["O", 0.9657, 0.1719, 0.7926], ["N", 0.4248, 0.4494, 0.5056], ["Al", 0.3473, 0.3975, 0.9245], ["O", 0.8886, 0.8004, 0.7863], ["N", 0.4067, 0.9708, 0.9035], ["O", 0.4944, 0.5897, 0.6343], ["O", 0.2496, 0.2763, 0.5131], ["Al", 0.4553, 0.5187, 0.8043], ["Al", 0.0634, 0.0005, 0.9577], ["Al", 0.6387, 0.1396, 0.8528], ["N", 0.4733, 0.6525, 0.7749], ["Si", 0.5743, 0.4161, 0.7415], ["O", 0.3673, 0.2866, 0.7978], ["O", 0.0975, 0.5631, 0.6878], ["N", 0.6383, 0.2761, 0.9448], ["Al", 0.7106, 0.9787, 0.7435], ["Si", 0.6792, 0.7243, 0.9432], ["N", 0.2452, 0.3542, 0.5812], ["N", 0.3951, 0.8844, 0.7047], ["N", 0.005, 0.8827, 0.6126], ["Si", 0.9083, 0.5818, 0.6116], ["Si", 0.5301, 0.3165, 0.9165], ["Al", 0.54, 0.5945, 0.5872], ["O", 0.9962, 0.2549, 0.6112], ["Al", 0.0988, 0.8822, 0.6545], ["Si", 0.2867, 0.7967, 0.7108], ["Si", 0.2737, 0.8278, 0.6222], ["O", 0.4372, 0.0432, 0.6512], ["N", 0.012, 0.4788, 0.5056], ["N", 0.2842, 0.7571, 0.5083], ["N", 0.5311, 0.0716, 0.4964], ["O", 0.5697, 0.0467, 0.9582], ["Al", 0.0071, 0.3191, 0.7969], ["O", 0.3248, 0.127, 0.8539], ["O", 0.5564, 0.8024, 0.8364], ["N", 0.6303, 0.7225, 0.5754], ["Al", 0.3903, 0.2201, 0.7493], ["Al", 0.3831, 0.2632, 0.8486], ["N", 0.3352, 0.4877, 0.7717], ["N", 0.9377, 0.2548, 0.5344], ["Si", 0.4927, 0.5923, 0.8959], ["N", 0.1409, 0.0272, 0.7983], ["Al", 0.1523, 0.3511, 0.861], ["Si", 0.9794, 0.1814, 0.5724], ["N", 0.6257, 0.667, 0.9831], ["Al", 0.2639, 0.9749, 0.9132], ["N", 0.0327, 0.7363, 0.5317], ["N", 0.1147, 0.1374, 0.5609], ["N", 0.2114, 0.7777, 0.6651], ["N", 0.7856, 0.483, 0.9521], ["O", 0.9466, 0.9925, 0.7538], ["N", 0.7484, 0.2734, 0.5963], ["Al", 0.8431, 0.0042, 0.5322], ["O", 0.478, 0.8993, 0.5441], ["O", 0.2486, 0.2246, 0.659], ["N", 0.4407, 0.6058, 0.8481], ["N", 0.0107, 0.6067, 0.8258], ["N", 0.3122, 0.6619, 0.7147], ["N", 0.2642, 0.2917, 0.7335], ["Al", 0.798, 0.159, 0.6812], ["Si", 0.6424, 0.77, 0.8734], ["Al", 0.5596, 0.3024, 0.6651], ["Al", 0.2968, 0.4192, 0.5304], ["Al", 0.8808, 0.7507, 0.5279], ["Si", 0.6169, 0.1599, 0.7207], ["N", 0.0537, 0.5995, 0.9582], ["N", 0.9011, 0.4855, 0.7061], ["N", 0.8711, 0.0722, 0.5834], ["O", 0.0532, 0.1508, 0.9597], ["Si", 0.572, 0.9302, 0.8098], ["N", 0.0034, 0.8757, 0.9769], ["O", 0.2942, 0.3502, 0.8752], ["Si", 0.6024, 0.1845, 0.5112], ["N", 0.4108, 0.8303, 0.6226], ["O", 0.1104, 0.2048, 0.8721], ["Si", 0.8238, 0.4622, 0.7508], ["Si", 0.9455, 0.3491, 0.7075], ["Si", 0.4466, 0.9758, 0.7406], ["N", 0.8914, 0.0507, 0.6651], ["Si", 0.1747, 0.2321, 0.7026], ["Al", 0.2121, 0.0329, 0.7489], ["Al", 0.2263, 0.6029, 0.6754], ["Al", 0.7055, 0.8122, 0.6716], ["O", 0.4479, 0.2835, 0.6307], ["Al", 0.014, 0.745, 0.5892], ["N", 0.764, 0.9505, 0.9628], ["Si", 0.97, 0.5028, 0.8566], ["Al", 0.6977, 0.4164, 0.5992], ["O", 0.4781, 0.894, 0.7779], ["Si", 0.0764, 0.7052, 0.8525], ["N", 0.5952, 0.6226, 0.4813], ["Al", 0.9299, 0.6598, 0.7831], ["N", 0.8606, 0.689, 0.5813], ["N", 0.1605, 0.9742, 0.8783], ["N", 0.9865, 0.7785, 0.8824], ["Si", 0.2291, 0.2296, 0.5603], ["O", 0.6602, 0.6651, 0.6753], ["O", 0.1246, 0.1192, 0.4677], ["O", 0.8294, 0.5553, 0.7826], ["N", 0.3289, 0.7895, 0.8287], ["Al", 0.9957, 0.0329, 0.7043], ["N", 0.6246, 0.4941, 0.5584], ["Al", 0.6702, 0.6226, 0.528], ["N", 0.9238, 0.9903, 0.8357], ["N", 0.8523, 0.2977, 0.6752], ["N", 0.9679, 0.9971, 0.5028], ["O", 0.2267, 0.8706, 0.7487], ["Si", 0.263, 0.3699, 0.776], ["N", 0.0742, 0.4592, 0.8875], ["N", 0.7048, 0.0462, 0.8894], ["O", 0.0235, 0.8928, 0.6977], ["N", 0.5316, 0.0388, 0.8353], ["Al", 0.4957, 0.7957, 0.5801], ["Al", 0.0219, 0.9223, 0.8732], ["Al", 0.1828, 0.0906, 0.8472], ["Al", 0.7382, 0.5179, 0.9005], ["Al", 0.2182, 0.8603, 0.8034], ["Al", 0.3047, 0.0949, 0.6399], ["O", 0.6409, 0.2964, 0.4878], ["Si", 0.1416, 0.5555, 0.9162], ["N", 0.1782, 0.6581, 0.8835], ["O", 0.7782, 0.8708, 0.7151], ["O", 0.069, 0.3143, 0.6987], ["Al", 0.5896, 0.0019, 0.5407], ["N", 0.1504, 0.3511, 0.8054], ["Al", 0.1792, 0.4971, 0.598], ["N", 0.2249, 0.5527, 0.5456], ["Al", 0.8856, 0.8838, 0.9462], ["Al", 0.2117, 0.0258, 0.5782], ["N", 0.8225, 0.7311, 0.9368], ["Si", 0.9361, 0.3628, 0.508]]}, "definitions": "The barrier for holes is the channel's valence edge less the insulator's, and that for electrons is the insulator's conduction edge less the channel's. By our own rule, the glass's valence edge passes over one filled level for every 20 anions, which in oxides usually puts it 0.2 to 0.7 eV under the highest, and with nitrogen can put it further. Its conduction edge passes over up to as many empty levels that are spread over fewer than ten atoms.", "run_times": ["r²SCAN and HSE06 on the channel's crystal in our DFT code (8 atoms): 64 s on 16 vCPUs (AMD EPYC).", "melt, quench and vibrations of the glass with PET-MAD, 6 runs (131 atoms): 1,250 to 4,583 s each on 4 vCPUs (AMD EPYC, Intel Xeon).", "r²SCAN relaxation of the glass in our DFT code, 6 runs (131 atoms): 103 to 404 s each on 16 vCPUs (AMD EPYC, Intel Xeon).", "levels of the glass in our DFT code, once with HSE06 and twice with dielectric-dependent PBE0, 6 runs (131 atoms): 139 to 274 s each on 16 vCPUs (AMD EPYC).", "melt and quench of the insulator on the channel with PET-MAD, 10 runs (300 atoms): 1,327 to 4,661 s each on 16 vCPUs (AMD EPYC).", "r²SCAN relaxation of the stack in our DFT code, 10 runs (300 atoms): 220 to 861 s each on 16 vCPUs (AMD EPYC, Intel Xeon)."]}